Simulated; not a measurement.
{"formula": "FeSe2", "space_group": "Cmce", "property": "magnetic ground state among collinear orders", "method": {"name": "r²SCAN+rVV10", "program": "dft", "known_error": "On metals of V to Ni other than oxides and halides in our tests, it told rightly whether a magnet has a net moment or is an antiferromagnet in 82 of 96, made strong magnets' net moments 14% too large on average, and gave moments to 13 of 22 that have no magnetic order. Its competing phases and elements may have used any of our builds. Put on one zero, their energies agreed within 0.13 meV per atom in nine of ten, but about one magnetic run in fifty ended in another state."}, "notes": ["The moments are spins alone, and a site's is that within a sphere whose radius is about 0.4 of its atom's shortest bond.", "Plain r²SCAN's moments in the antiferromagnetic metals that we tested were about right where the measured ones are large, but 1 to 2 μB too high where those are about 2 μB or less. Plain r²SCAN also gives moments, small or large, to many metals that have no magnetic order.", "Without a U, r²SCAN+rVV10 can turn an insulating sulfide or selenide with moments into a metal, as r²SCAN did GaV₄S₈ in our tests, though most such metals had no gap in HSE06 either."], "caution": "Some of these results are doubtful; see the notes after them.", "structure": {"cell": {"a": 3.544, "b": 5.817, "c": 11.546}, "sites": [["Fe", "4a", 0, 0, 0], ["Se", "8f", 0, 0.1602, 0.3814]], "relaxed_in": "r²SCAN+rVV10", "starting_structure": "a calculated one from the Alexandria database"}, "values": {"magnetic_order": "antiferromagnetic", "kind_of_order_is_decided_in_this_method": false, "net_moment_μB_per_formula_unit": 0.0, "site_moments_μB": {"Fe": [2.21, -2.21]}, "list_of_orders": [{"order": "spins opposed in none of the Fe–Fe pairs at 3.36 Å, none at 3.52 Å, none at 5.74 Å and all at 6.13 Å", "energy_meV_per_magnetic_atom": -1.1}, {"order": "spins opposed in none of the Fe–Fe pairs at 3.36 Å, none at 3.52 Å, none at 5.74 Å and half at 6.13 Å", "energy_meV_per_magnetic_atom": -0.5}, {"order": "parallel spins", "energy_meV_per_magnetic_atom": 0}, {"order": "the ground state's order (spins opposed in half of the Fe–Fe pairs at 3.36 Å, all at 3.52 Å, all at 5.74 Å and half at 6.13 Å)", "energy_meV_per_magnetic_atom": 3.1}, {"order": "spins opposed in all of the Fe–Fe pairs at 3.36 Å, none at 3.52 Å, none at 5.74 Å and none at 6.13 Å", "energy_meV_per_magnetic_atom": 68}]}, "ground_state": {"method": "r²SCAN+rVV10", "program": "dft", "energy_above_hull_meV_per_atom": 100}, "notes_on_the_results": {"notes": ["By their coarse meshes of k-points, the list's energies can be several meV off.", "The crystal's relaxation began in space group Pnma with 12 atoms in the primitive cell, and ended within 0.03 Å of the higher symmetry of space group Cmce.", "The crystal lies 100 meV per atom above another structure of this formula, a measured one (COD 9017436) in space group Pnnm.", "The magnetic order is undecided, since the lowest states are too close to rank with confidence. One of them has a net moment of 1.8 μB per formula unit, and the values are for another. Spins are opposed in half of the Fe–Fe pairs at 3.41 Å and in all at 3.54 Å.", "This is the lowest state found from 25 collinear starts. The list's distances and energies, per Fe, are from rougher runs with fewer k-points, on the structure relaxed from parallel spins. With the two compared states relaxed and with the full k-points, this state lies 3.5 meV per Fe below parallel spins. The order that is lowest in the list ends 1.2 meV per Fe above this one. The list leaves out further states, from +34 up.", "In its magnetic order, a distortion strains the crystal by up to 0.3% and shifts atoms by up to 0.02 Å, which is averaged out in the structure that is given. Before that averaging, Fe has 6 Se (1 at 2.40, 3 at 2.41 and 2 at 2.44 Å)."]}}